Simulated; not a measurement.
{"material": "amorphous SiO₂/largely crystalline HfO₂ with an oxide layer of 50% P and 50% W", "family": "dipole layers between amorphous silica and largely crystalline hafnia", "design": {"dopant": "W", "codopant": "P", "share": 50}, "added_cations_1e14_per_cm2": {"P": 3.63, "W": 3.63}, "method": "Learned potentials made this structure. NEP89 quenched the two films, and PET-MAD relaxed them, and then, with every mass set to 25 u, melted the middle of the stack at 5000 K, held it at 3200 K for 4.5 ps, cooled it to 1400 K in 9 ps and then to 100 K, and relaxed it. r²SCAN at 500 eV (PAW, Γ point, dipole correction) then relaxed it for up to 12 steps, towards 0.12 eV/Å. Atoms tagged 0 stayed where the potentials put them, and those tagged 2 moved as one body. The undoped stacks' and crystalline oxides' values were calculated beforehand in the DFT code, with the same PAW files. A threshold shift is the vacuum step of a blank, which is the same stack with a layer of HfO₂, less this stack's. In trials with P alone, no chain of bonds joined the silica to the hafnia in 3 of 16 cells. The shift of such a cell is that of two separate faces with the oxide between them, and not of a bonded gate stack.", "check_against_measurements": "This method missed its check: for six elements, differences between mean shifts were 0.32 V off, where 0.25 was allowed and predicting no change gives 0.44. That supports a large change's direction, and not its size. The other quantities are unchecked. No measured shift was compared for P. No measured shift was compared for W.", "limits": "There is no silicon channel, gate metal or fixed charge, and the layer was put at the interface by hand. The potentials have no explicit long-range electrostatics. PET-MAD's energies favour large dipoles more than r²SCAN's do, so it probably exaggerates differences between layers. The slab's free faces can set its gap. The melt's height is fixed by an assumed volume for each oxide, which the added thickness mostly repeats.", "note": "This is one small glass. Its step scatters from glass to glass by 0.6 to 1.2 V, depending on the layer, so only the mean of many is a prediction. A state's shares are as the DFT code divides it among the atoms, and another division would give other shares.", "zero_of_the_shifts": "The blank only adds HfO₂ to HfO₂, which should shift nothing, yet its vacuum step lies 0.26 ± 0.05 V from that of the stack with no layer, for an unknown cause. So the zero of these shifts is unsure by about that much, and those from the blank were mostly more negative than the measured ones.", "threshold_shift_of_all_cells_V": {"mean": -0.335, "standard_error": 0.097, "cells": 124, "mean_from_the_stack_with_no_layer": -0.058}, "left_out_of_the_mean_because": "the gap was under 0.2 eV", "r2SCAN": {"vacuum_step_hafnia_less_silica_eV": -3.15, "slab_gap_eV": 0.058, "highest_filled_state_shares": {"Si": 0.05, "O": 0.95, "Hf": 0.0, "P": 0.0, "W": 0.0}, "lowest_empty_state_shares": {"Si": 0.01, "O": 0.38, "Hf": 0.02, "P": 0.02, "W": 0.57}, "threshold_shift_V": 1.544, "largest_force_left_eV_per_angstrom": 0.108, "dopants": {"P": {"effective_coordination_number": 3.95, "oxygen_bond_angstrom": 1.536, "share_of_its_oxygens_on_Si": 0.13, "share_of_its_oxygens_on_Hf": 0.47}, "W": {"effective_coordination_number": 4.32, "oxygen_bond_angstrom": 1.82, "share_of_its_oxygens_on_Si": 0.26, "share_of_its_oxygens_on_Hf": 0.32}}, "Si_O_Si_bridges": 42, "oxygens_on_one_Si": 12, "O_O_bonds": 0}, "structure_from_the_learned_potentials": {"cell_angstrom": [10.5, 10.5, 31.0], "elements": "Si Si O O Si O O Si O Si Si Si O O O O Si Si O O O O Si O O O O O Si O Si O O O O O Si O Si O Si O O O O O O O O O Si O Si Si Si Si O Si O O O O O Si Si O O O O O O Si O Hf O Hf O O O O O O O O O Hf O Hf Hf O O O O O O Hf Hf O Hf Hf O O O O O O Hf Hf O Hf Hf Hf O O Hf O Hf O O Hf O Hf O O Hf Hf O Hf O O O O O O Hf O O O O Hf O Hf O O O O P O O O O O O O W O O P O W W O O O O W O O O O O O P P", "tags": "011000010001101000101101010110100101011010111000000101110001111011010101222121111121211212211212111121122221112122212222222212112221112211221111111111111111111111111111111111", "positions_angstrom": [[4.136, 7.156, 6.515], [7.42, 0.425, 11.589], [7.885, 1.865, 11.042], [8.192, 3.64, 8.833], [0.783, 10.255, 6.167], [3.46, 0.611, 9.199], [5.888, 6.121, 8.733], [4.761, 6.032, 11.57], [10.328, 5.417, 8.112], [1.398, 2.364, 6.66], [1.23, 7.497, 6.086], [1.78, 3.194, 18.589], [8.073, 9.582, 10.966], [1.045, 3.868, 6.236], [2.174, 3.215, 9.798], [9.166, 0.664, 9.032], [3.33, 0.616, 7.591], [4.938, 7.411, 9.13], [6.123, 5.252, 11.235], [4.761, 0.127, 7.052], [4.446, 1.592, 13.537], [7.364, 5.724, 13.424], [5.347, 4.935, 7.711], [3.261, 0.289, 11.747], [4.253, 4.158, 8.62], [8.724, 4.832, 16.998], [7.31, 9.97, 7.268], [1.139, 6.591, 10.241], [8.98, 8.264, 10.774], [4.71, 5.647, 6.396], [8.644, 3.106, 10.31], [0.608, 2.029, 8.041], [0.932, 1.259, 5.531], [1.121, 0.849, 10.37], [3.703, 7.352, 8.074], [3.59, 5.007, 11.161], [5.804, 9.42, 7.336], [4.451, 2.608, 10.987], [7.603, 5.574, 11.78], [8.168, 1.87, 6.886], [0.874, 2.252, 9.617], [9.794, 10.191, 6.763], [7.111, 0.721, 16.17], [5.808, 0.415, 11.474], [2.139, 8.969, 10.25], [0.265, 6.257, 5.642], [1.03, 7.616, 7.715], [5.348, 8.243, 6.268], [2.071, 10.156, 7.185], [5.714, 8.797, 8.84], [7.937, 3.423, 7.26], [10.229, 3.007, 10.389], [8.584, 0.428, 7.51], [2.488, 0.032, 10.361], [3.653, 3.734, 10.1], [1.326, 7.923, 11.156], [6.418, 3.913, 7.083], [10.377, 4.962, 6.549], [2.784, 7.264, 5.658], [4.546, 7.366, 10.688], [10.369, 8.448, 11.638], [8.488, 4.346, 11.376], [3.034, 7.075, 15.215], [0.256, 6.779, 8.88], [4.527, 1.286, 11.922], [8.116, 7.017, 11.339], [2.973, 2.084, 6.962], [9.485, 7.736, 9.315], [0.846, 8.879, 5.316], [2.218, 7.732, 12.531], [8.918, 4.305, 6.305], [4.265, 0.621, 14.838], [3.577, 0.223, 25.62], [10.197, 7.221, 24.157], [6.063, 1.971, 23.857], [7.864, 5.072, 21.742], [6.061, 5.47, 23.864], [9.964, 3.905, 21.966], [2.927, 10.09, 18.313], [4.838, 0.224, 21.955], [6.982, 3.037, 17.875], [2.069, 9.078, 21.12], [0.812, 8.969, 23.864], [1.291, 3.506, 17.017], [0.809, 5.472, 23.87], [4.366, 5.909, 16.5], [1.41, 8.379, 17.606], [2.284, 1.972, 25.249], [4.272, 5.423, 21.42], [8.825, 3.72, 25.625], [8.786, 1.976, 23.661], [4.797, 7.246, 22.082], [10.143, 0.318, 22.029], [3.539, 1.978, 23.665], [10.28, 9.708, 19.551], [10.196, 3.721, 24.154], [9.095, 1.982, 21.425], [4.754, 3.585, 21.972], [7.638, 1.224, 18.684], [5.754, 1.876, 21.232], [6.062, 8.97, 23.861], [7.593, 9.542, 18.499], [5.47, 5.059, 17.941], [3.537, 8.969, 23.668], [3.575, 3.72, 25.623], [8.783, 5.47, 23.668], [2.283, 5.47, 25.253], [0.143, 9.009, 21.298], [0.352, 7.029, 19.419], [3.929, 8.998, 21.569], [2.283, 8.969, 25.252], [0.938, 0.039, 18.204], [8.826, 0.224, 25.615], [8.824, 7.221, 25.627], [7.532, 8.969, 25.249], [8.805, 5.312, 20.06], [10.2, 0.221, 24.148], [6.384, 3.72, 25.674], [3.534, 5.47, 23.667], [7.534, 1.972, 25.245], [3.574, 7.22, 25.622], [4.95, 0.222, 24.15], [6.386, 0.223, 25.675], [1.134, 3.719, 25.681], [0.462, 5.45, 20.833], [7.532, 5.47, 25.252], [4.712, 8.35, 16.95], [4.875, 2.924, 17.471], [1.137, 0.222, 25.675], [1.134, 7.223, 25.684], [6.384, 7.221, 25.677], [4.505, 8.352, 19.728], [2.414, 5.723, 21.05], [3.373, 3.345, 18.703], [4.946, 3.72, 24.149], [8.786, 8.967, 23.666], [7.372, 3.202, 21.717], [0.892, 4.215, 19.42], [0.812, 1.973, 23.861], [4.947, 7.219, 24.151], [1.352, 1.716, 19.043], [7.357, 5.006, 18.558], [10.172, 7.123, 21.97], [9.304, 0.063, 15.022], [7.357, 7.05, 18.135], [3.136, 6.563, 18.061], [7.951, 8.349, 17.657], [2.99, 10.035, 14.627], [9.052, 2.313, 19.506], [0.495, 6.077, 17.059], [7.475, 0.842, 20.814], [6.967, 8.174, 13.789], [0.672, 8.397, 14.784], [9.69, 2.507, 15.7], [2.279, 8.358, 14.274], [5.475, 10.022, 14.673], [5.55, 1.669, 19.302], [6.366, 6.801, 13.961], [0.02, 4.899, 14.702], [3.534, 8.359, 18.21], [7.308, 10.048, 14.898], [4.348, 1.372, 16.24], [9.53, 8.094, 17.532], [0.924, 0.678, 16.198], [5.018, 6.614, 13.11], [10.291, 4.31, 16.27], [6.252, 5.421, 20.557], [9.41, 0.73, 17.461], [7.608, 0.331, 13.238], [4.105, 4.093, 16.01], [5.994, 6.421, 15.37], [7.636, 8.617, 16.169], [0.342, 7.296, 17.927], [9.942, 1.009, 16.026]]}, "structure_after_r2SCAN": {"cell_angstrom": [10.5, 10.5, 31.0], "elements": "Si Si O O Si O O Si O Si Si Si O O O O Si Si O O O O Si O O O O O Si O Si O O O O O Si O Si O Si O O O O O O O O O Si O Si Si Si Si O Si O O O O O Si Si O O O O O O Si O Hf O Hf O O O O O O O O O Hf O Hf Hf O O O O O O Hf Hf O Hf Hf O O O O O O Hf Hf O Hf Hf Hf O O Hf O Hf O O Hf O Hf O O Hf Hf O Hf O O O O O O Hf O O O O Hf O Hf O O O O P O O O O O O O W O O P O W W O O O O W O O O O O O P P", "tags": "011000010001101000101101010110100101011010111000000101110001111011010101222121111121211212211212111121122221112122212222222212112221112211221111111111111111111111111111111111", "positions_angstrom": [[4.136, 7.156, 6.515], [7.427, 0.378, 11.578], [7.884, 1.835, 11.104], [8.192, 3.64, 8.833], [0.783, 10.255, 6.167], [3.46, 0.611, 9.199], [5.888, 6.121, 8.733], [4.789, 5.989, 11.534], [10.328, 5.417, 8.112], [1.398, 2.364, 6.66], [1.23, 7.497, 6.086], [1.858, 3.02, 18.434], [8.079, 9.526, 11.005], [1.045, 3.868, 6.236], [2.189, 3.157, 9.819], [9.166, 0.664, 9.032], [3.33, 0.616, 7.591], [4.938, 7.411, 9.13], [6.149, 5.224, 11.193], [4.761, 0.127, 7.052], [4.508, 1.525, 13.521], [7.416, 5.648, 13.372], [5.347, 4.935, 7.711], [3.266, 0.28, 11.739], [4.253, 4.158, 8.62], [8.863, 4.547, 16.998], [7.31, 9.97, 7.268], [1.15, 6.567, 10.231], [9.003, 8.235, 10.775], [4.71, 5.647, 6.396], [8.662, 3.005, 10.266], [0.608, 2.029, 8.041], [0.932, 1.259, 5.531], [1.121, 0.802, 10.371], [3.703, 7.352, 8.074], [3.606, 4.97, 11.164], [5.804, 9.42, 7.336], [4.492, 2.585, 10.977], [7.646, 5.508, 11.712], [8.168, 1.87, 6.886], [0.873, 2.203, 9.614], [9.794, 10.191, 6.763], [7.184, 0.445, 16.257], [5.817, 0.356, 11.455], [2.176, 8.938, 10.262], [0.265, 6.257, 5.642], [1.03, 7.616, 7.715], [5.348, 8.243, 6.268], [2.071, 10.156, 7.185], [5.714, 8.797, 8.84], [7.937, 3.423, 7.26], [10.248, 2.968, 10.405], [8.584, 0.428, 7.51], [2.495, 0.01, 10.351], [3.66, 3.698, 10.091], [1.339, 7.894, 11.14], [6.418, 3.913, 7.083], [10.377, 4.962, 6.549], [2.784, 7.264, 5.658], [4.56, 7.343, 10.693], [10.393, 8.42, 11.644], [8.502, 4.265, 11.343], [3.111, 6.947, 15.168], [0.256, 6.779, 8.88], [4.551, 1.252, 11.892], [8.16, 6.966, 11.329], [2.973, 2.084, 6.962], [9.494, 7.73, 9.315], [0.846, 8.879, 5.316], [2.232, 7.658, 12.518], [8.918, 4.305, 6.305], [4.317, 0.52, 14.78], [3.626, -0.371, 25.525], [10.246, 6.626, 24.061], [6.112, 1.377, 23.761], [7.818, 4.513, 21.685], [6.11, 4.876, 23.768], [10.03, 3.33, 21.856], [3.047, 9.894, 18.293], [4.914, -0.336, 21.884], [7.014, 2.791, 17.796], [2.189, 8.496, 20.977], [0.861, 8.375, 23.769], [1.511, 3.292, 16.825], [0.858, 4.878, 23.774], [4.436, 5.746, 16.403], [1.54, 8.137, 17.636], [2.333, 1.378, 25.153], [4.241, 4.805, 21.301], [8.874, 3.126, 25.53], [8.835, 1.382, 23.566], [4.795, 6.63, 21.96], [10.2, -0.28, 21.95], [3.588, 1.384, 23.569], [10.464, 9.474, 19.469], [10.246, 3.127, 24.058], [9.125, 1.39, 21.326], [4.796, 3.012, 21.902], [7.656, 0.894, 18.515], [5.808, 1.327, 21.137], [6.111, 8.376, 23.766], [7.73, 9.24, 18.454], [5.568, 4.869, 17.811], [3.586, 8.375, 23.572], [3.624, 3.126, 25.528], [8.832, 4.876, 23.573], [2.332, 4.876, 25.158], [0.256, 8.473, 21.097], [0.356, 6.758, 19.4], [4.03, 8.434, 21.495], [2.332, 8.375, 25.156], [1.061, -0.169, 18.102], [8.875, -0.371, 25.52], [8.873, 6.627, 25.531], [7.581, 8.375, 25.154], [8.806, 4.906, 20.056], [10.249, -0.373, 24.053], [6.433, 3.125, 25.579], [3.583, 4.876, 23.571], [7.583, 1.378, 25.15], [3.623, 6.626, 25.526], [4.999, -0.373, 24.055], [6.436, -0.371, 25.579], [1.183, 3.125, 25.585], [0.41, 4.939, 20.768], [7.581, 4.875, 25.156], [4.808, 8.209, 16.873], [4.929, 2.786, 17.399], [1.186, -0.372, 25.579], [1.183, 6.629, 25.589], [6.433, 6.627, 25.582], [4.751, 8.153, 19.635], [2.378, 5.089, 20.967], [3.443, 3.248, 18.693], [4.995, 3.126, 24.054], [8.835, 8.373, 23.571], [7.414, 2.644, 21.687], [0.784, 3.992, 19.115], [0.861, 1.378, 23.766], [4.996, 6.624, 24.055], [1.479, 1.531, 18.905], [7.426, 4.712, 18.475], [10.266, 6.611, 21.894], [9.341, -0.097, 14.945], [7.521, 6.77, 18.067], [3.296, 6.38, 18.032], [8.082, 8.077, 17.566], [3.06, 9.919, 14.579], [9.056, 1.903, 19.453], [0.647, 5.859, 17.02], [7.514, 0.324, 20.702], [7.018, 8.09, 13.767], [0.745, 8.295, 14.822], [9.812, 2.307, 15.657], [2.334, 8.246, 14.256], [5.53, 9.92, 14.663], [5.614, 1.344, 19.208], [6.42, 6.7, 13.913], [0.047, 4.723, 14.656], [3.681, 8.178, 18.176], [7.358, 9.869, 14.855], [4.37, 1.242, 16.202], [9.668, 7.863, 17.45], [1.015, 0.45, 16.095], [5.067, 6.563, 13.088], [10.429, 4.103, 16.22], [6.245, 4.847, 20.457], [9.521, 0.498, 17.383], [7.604, 0.254, 13.253], [4.169, 3.934, 15.925], [6.069, 6.302, 15.325], [7.751, 8.379, 16.102], [0.453, 7.061, 17.901], [10.036, 0.803, 15.95]]}, "run_times": ["melt and quench of 2 cells with the learned potential PET-MAD, 64 runs (174 atoms): 2,220 to 6,675 s each on 4 vCPUs (AMD EPYC, Intel Xeon).", "r²SCAN relaxation, 128 runs (174 atoms): 137 to 687 s each on 16 vCPUs (AMD EPYC, Intel Xeon).", "HSE06 single point, 4 runs (174 atoms): 412 to 804 s each on 16 vCPUs (AMD EPYC, Intel Xeon)."]}